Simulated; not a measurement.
{"formula": "LaZnSbO", "space_group": "P4/nmm", "property": "surface energy and band edges", "of": {"face": "(1 0 0)", "termination": "LaZnSbO, with LaZnSbO at 2.11 Å beneath it as cut"}, "method": {"name": "r²SCAN on a slab, with HSE06 for the band edges that are marked so", "program": "dft", "known_error": "In our tests on ten faces, ionisation energies were on average 0.4 eV off in HSE06 and 0.8 in r²SCAN, and up to 1.1 and 1.7 too low (MgO), and seven faces' affinities 0.3 and 0.4 eV off on average, and up to 0.9 and 1.2; the surface energy is untested."}, "notes": ["The band edges are the crystal's own, and leave out the face's states in the gap.", "The La–La and Zn–Zn pairs were taken for bonds by their distances alone. Here those atoms are at most weakly bonded to each other, so those pairs are better read as contacts.", "The slab is bare and stoichiometric. A learned potential (PET-OMat) chose its cut and starting positions, from which r²SCAN relaxed it, with its middle held. A reconstruction may have been missed.", "The remaining notes are on the crystal's structure and ground state.", "With spin–orbit coupling a gap in r²SCAN is usually too narrow, so it needn't be nearer the real one than the gap without."], "caution": "Some of these results are doubtful; see the notes after them.", "structure": {"origin_choice": 2, "cell": {"a": 4.228, "c": 9.602}, "sites": [["La", "2c", 0.25, 0.25, 0.3796], ["Zn", "2a", 0.75, 0.25, 0], ["Sb", "2c", 0.25, 0.25, 0.8226], ["O", "2b", 0.75, 0.25, 0.5]], "relaxed_in": "r²SCAN", "starting_structure": "a calculated one from the Materials Project", "slab": {"atoms": 40, "thickness_A": 21.1, "surface_cell": {"a": 4.23, "b": 9.6, "gamma": 90.0}}}, "values": {"surface_energy_J_per_m2": 0.74, "ionisation_energy_eV": 3.35, "electron_affinity_eV": 3.14, "ionisation_energy_hse06_eV": 3.48, "electron_affinity_hse06_eV": 2.9, "filled_surface_states_above_valence_top_eV": 0.21, "tensile_surface_stress_averaged_over_directions_N_per_m": 0.0, "outer_atoms_move_out_from_slab_middle_A": {"La": -0.24, "Zn": -0.27, "Sb": 0.24, "O": -0.24}}, "ground_state": {"method": "r²SCAN", "program": "dft", "energy_above_hull_meV_per_atom": 0, "magnetic_order": "none"}, "notes_on_the_results": {"notes": ["The cut breaks 9.9 La–Sb (3.56 Å), 4.9 La–La (3.78 Å), 4.9 La–O (2.41 Å), 4.9 Zn–Sb (2.71 Å) and 4.9 Zn–Zn (2.99 Å) bonds per nm², for the two new faces together.", "The values leave out spin–orbit coupling, which takes the crystal's gap from 0.20 to 0.00 eV, and can move both band edges. If it inverts the bands, the real face may have states that cross the gap.", "The remaining notes are on the crystal's structure and ground state.", "In r²SCAN, a gap as narrow as this crystal's is often half the real one, or less."]}, "run_times": {"this_property": ["The learned potential PET-OMat, first guess at the structure, which DFT may not use (8 atoms): 13 s on 4 vCPUs (AMD EPYC).", "The learned potential PET-OMat, screening and relaxations of candidate slabs, 3 runs (at most 128 atoms): from 22 s (1 face) to 2.1 min (12 faces) on 16 vCPUs (Intel Xeon), summing to 3.4 min.", "r²SCAN relaxation in a fixed cell, 8 runs (cell with vacuum): from 26 s (24 atoms, 18 k-points, 6 steps) to 60 s (48 atoms, 12 k-points, 7 steps) on 16 vCPUs (AMD EPYC), summing to 5.4 min.", "r²SCAN single point, 8 runs (21 k-points, cell with vacuum): from 11 s (24 atoms) to 33 s (40 atoms) on 16 vCPUs (AMD EPYC), summing to 2.9 min.", "r²SCAN single point, 7 runs: from 16 s (8 atoms, 168 k-points) to 49 s (32 atoms, 8 k-points, cell with vacuum) on 4 vCPUs (AMD EPYC), summing to 3.5 min.", "r²SCAN single point with band energies, 4 runs (21 k-points, bands at 21 k-points, cell with vacuum): from 49 s (40 atoms) to 92 s (48 atoms) on 16 vCPUs (AMD EPYC), summing to 4.3 min.", "r²SCAN single point with band energies (8 atoms, 147 k-points, bands at 1 k-point): 10 s on 4 vCPUs (AMD EPYC).", "HSE06 single point (8 atoms, 147 k-points): 16 s on 16 vCPUs (AMD EPYC).", "HSE06 single point with band energies, 6 runs (8 atoms, 147 k-points): from 30 s to 55 s (both of those: bands at 9 k-points) on 16 vCPUs (AMD EPYC), summing to 3.7 min.", "HSE06 single point, 4 runs (8 k-points, cell with vacuum): from 13 min (24 atoms) to 2.0 h (32 atoms) on 16 vCPUs (AMD EPYC), summing to 3.7 h.", "Together these used 64 vCPU-hours.", "These runs were for 4 cuts of its faces together."]}}